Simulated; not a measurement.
{"formula": "YSc5Zn6", "space_group": "Immm", "property": "relaxed structure and formation energy", "method": {"name": "r²SCAN", "program": "dft", "known_error": "On alloys and other crystals with few anions or none in our tests, it missed measured formation enthalpies by 0.05 eV per atom and volumes by 1.5% on average. Its competing phases and elements may have used any of our builds. Put on one zero, their energies agreed within 0.13 meV per atom in nine of ten, but about one magnetic run in fifty ended in another state."}, "notes": ["A learned potential took the relaxation's first steps, and DFT finished it. No distortion of lower symmetry was looked for, except any that an order of spins or orbitals brings, so the crystal may be unstable against one.", "The hull is built from a list of measured and predicted phases of these elements, in the same method. Most of those were relaxed by a learned potential and then loosely by DFT, which in a few left the potential's cell as it was.", "In our tests the cohesive energies of 22 transition metals missed by 0.4 eV per atom on average, and a compound carries its elements' errors in proportion.", "The states at the Fermi level are averaged over about 0.1 eV.", "A label such as Sc1 counts that element's sites, in the structure's order.", "The formation energy is relative to hcp Y (ferromagnetic in r²SCAN, unlike the real metal; the moments lower that metal by about 40 meV per Y atom), hcp Sc (ferromagnetic in r²SCAN, unlike the real metal; the moments lower that metal by about 40 meV per Sc atom) and hcp Zn.", "Our list of phases has no other structure of this formula, so none was compared."], "structure": {"cell": {"a": 4.763, "b": 6.752, "c": 14.296}, "sites": [["Y", "2a", 0, 0, 0], ["Sc", "2d", 0.5, 0, 0.5], ["Sc", "4i", 0, 0, 0.3309], ["Sc", "4j", 0.5, 0, 0.1643], ["Zn", "4h", 0, 0.2285, 0.5], ["Zn", "8l", 0, 0.2613, 0.171]], "relaxed_in": "r²SCAN", "before_relaxation": {"source": "a calculated one from the Alexandria database", "space_group": "Immm", "cell": {"a": 4.779, "b": 6.817, "c": 14.354}, "sites": [["Y", "2a", 0, 0, 0], ["Sc", "2d", 0.5, 0, 0.5], ["Sc", "4i", 0, 0, 0.3317], ["Sc", "4j", 0.5, 0, 0.1651], ["Zn", "4h", 0, 0.2314, 0.5], ["Zn", "8l", 0, 0.2593, 0.1708]]}}, "values": {"formation_energy_eV_per_atom": -0.393, "energy_above_hull_meV_per_atom": 11, "cohesive_energy_eV_per_atom": 3.15, "band_gap_eV": 0.0, "states_at_fermi_level_per_eV_per_atom": 0.77, "unenhanced_sommerfeld_coefficient_mJ_per_K2_per_mol_of_atoms": 1.82, "density_g_per_cm3": 5.1, "volume_Å3_per_atom": 19.16, "magnetic_order": "none", "dimensions_of_bonding": 3, "is_polar": false, "nearest_neighbours_Å": {"Sc–Zn": 2.84, "Y–Zn": 3.01}, "neighbours": {"Y": "8 Zn (4 at 3.01 and 4 at 3.02 Å) and 6 Sc (4 at 3.35 and 2 at 3.38 Å)", "Sc1": "8 Zn (4 at 2.84 and 4 at 2.93 Å), 2 Y at 3.38 Å and 4 Sc at 3.39 Å", "Sc2": "8 Zn (2 at 2.87, 4 at 2.88 and 2 at 2.89 Å) and 6 Sc (2 at 3.37, 2 at 3.38 and 2 at 3.39 Å)", "Sc3": "8 Zn (2 at 2.85, 4 at 2.97 and 2 at 2.98 Å), 2 Y at 3.35 Å and 4 Sc (2 at 3.37 and 2 at 3.38 Å)", "Zn1": "6 Sc (2 at 2.84, 2 at 2.87 and 2 at 2.98 Å), 2 Y at 3.01 Å and 1 Zn at 3.09 Å", "Zn2": "7 Sc at 2.85 to 2.97 Å, 1 Y at 3.02 Å and 3 Zn (1 at 3.22 and 2 at 3.29 Å)"}, "lowest_mixture_of_other_formulas": [{"formula": "ScZn", "space_group": "Pm-3m", "share_of_atoms": 0.833, "formation_energy_eV_per_atom": -0.407, "structure_is_from": "the Materials Project"}, {"formula": "YZn", "space_group": "Pm-3m", "share_of_atoms": 0.167, "formation_energy_eV_per_atom": -0.385, "structure_is_from": "the Materials Project"}], "energy_above_that_mixture_meV_per_atom": 11}, "notes_on_the_results": {"notes": ["The relaxed crystal is itself among the listed phases, one from Alexandria.", "No lower state came from starting with parallel or opposed spins."]}, "run_times": {"relaxation_and_ground_state": ["The learned potential PET-MAD, first guess at the structure, which DFT may not use (12 atoms): 15 s on 4 vCPUs (Intel Xeon).", "r²SCAN single point, 15 runs (12 atoms): from 11 s (144 k-points, light settings) to 45 s (144 k-points, spin-polarised, light settings) on 4 vCPUs (AMD EPYC), summing to 6.4 min.", "r²SCAN single point (12 atoms, 432 k-points): 9 s on 16 vCPUs (AMD EPYC).", "r²SCAN relaxation (12 atoms, 160 k-points, 5 steps): 11 s on 16 vCPUs (AMD EPYC).", "r²SCAN single point with band energies (12 atoms, 192 k-points, bands at 175 k-points): 13 s on 16 vCPUs (AMD EPYC).", "Together these used 35 vCPU-minutes."]}}